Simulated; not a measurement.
{"formula": "IrGe4", "space_group": "P3_121", "property": "Bader charges", "method": {"name": "r²SCAN, with Bader's analysis of the density", "program": "our DFT code", "known_error": "In our tests on over 100 crystals, our DFT code's and VASP's mean charges of an element differed by 0.01 e in the median, and by about 0.3 e at most, in perchlorates, where our DFT code's match a calculation with all the electrons."}, "notes": ["Sites are numbered by element in the order of the structure's list, and are given only where an element's atoms differ by 0.05 e or more.", "A Bader charge is not an oxidation state: in a salt it's usually smaller, and in an alloy it also counts how the atoms share the space.", "Our own script averages the atoms' charges, and gives any maximum of the density on a bond between two like atoms of a non-metal or metalloid to those atoms.", "Electrons between the atoms, as in an electride, count as an atom's unless the density has a maximum there.", "The values leave out spin–orbit coupling."], "structure": {"cell": {"a": 6.233, "c": 7.804}, "sites": [["Ir", "3a", 0.3172, 0, "1/3"], ["Ge", "3b", 0.0742, 0, "5/6"], ["Ge", "3b", 0.6156, 0, "5/6"], ["Ge", "6c", 0.2194, 0.4812, 0.9501]], "relaxed_in": "r²SCAN", "starting_structure": "a calculated one from the Materials Project"}, "values": {"mean_charges_e": {"Ir": -0.96, "Ge": 0.24}, "charges_of_unlike_sites_e": {"Ge1": 0.17, "Ge2": 0.24, "Ge3": 0.27}, "mean_basin_volumes_Å3": {"Ir": 20.2, "Ge": 16.8}}, "ground_state": {"method": "r²SCAN", "program": "our DFT code", "energy_above_hull_meV_per_atom": 38, "magnetic_order": "none"}, "run_times": {"this_property": ["Our DFT code, r²SCAN single point with Bader charges (15 atoms, 448 k-points): 19 s on 16 vCPUs (AMD EPYC)."]}}